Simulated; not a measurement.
{"film": "amorphous In–Ga–Zn oxide (In:Ga:Zn = 4:2:3)", "defect": "one added H", "method": "Plane-wave PAW DFT in VASP 6.6.1, with the potentials In_d, Ga_d_GW, Zn, O and H, at 450 eV, in a periodic amorphous cell of about 72 metal atoms, made self-consistent at the one k-point (¼, ¼, ¼). Each run begins with a rough one in PBEsol, which in a charged cell gives a BRMIX warning, as it starts from neutral atoms. Every run is a single point at a structure that r²SCAN relaxed in our DFT code, in a cell that a learned potential had quenched. A defect's structure is a minimum from a search about one site. It needn't be the lowest there, nor its charge the stable one. The cell has one defect for about 100 O, and a uniform background cancels any charge. Its O are matched to the perfect film's by the least movement, which also names any vacant site, and a distance from the defect is from the nearest of that site and its H. The O K edge is the absorption of X-rays by one O's 1s electron, in the dipole approximation, as the mean of three polarisations. The cell is made self-consistent, without spin, with a whole 1s electron or half of one taken from that O and from the cell, in the meta-GGA r²SCAN or LAK. With that density held, the empty levels are found at four special k-points. A line's energy is its level, plus the cost in total energy of the whole hole in the same functional, plus one constant for each method, which puts crystalline ZnO's highest peak at 537.6 eV, the median of seven published spectra, which span 1.1 eV. Lines are Gaussians, 1 eV wide at half height, and there are no vibrations or excitations of a second electron. Everything is for 528 to 548 eV. The edge is where the cross-section first reaches 0.25 Mb, the mean energy is weighted by it, and a peak is a maximum that stands out by 3% of the highest. An initial-state shift is the depth of r²SCAN's 1s level with no hole, less the mean in the perfect cell. For that, the levels of the half of the atoms that lie furthest from the defect are aligned with the perfect cell's. The O is the hydroxyl's, or at a vacancy the one within 4 Å whose level the vacancy changes most, up or down. It's compared with the O at the same site of the perfect film. A film's spectrum would be the mean over all its O. The initial-state shifts aren't corrected for the charged defect's periodic images or background. In, Ga and Zn count as bonded to O within 2.65, 2.35 and 2.5 Å, and to H within 2.45, 2.2 and 2.25, and H to O within 1.3.", "film's_making": "The film is modelled by 6 cubic, periodic and stoichiometric cells of 168 atoms, with no surface and no hydrogen of their own. A learned potential cooled each from a melt, at 10 K/ps from 1,900 to 700 K, at no pressure. 2 more of this film's cells were dropped for beginning to crystallise. r²SCAN relaxed the cells to zero pressure, though a cube keeps a shear stress of about 1 GPa, and aged them: it put a vacancy (neutral, and +2) or a proton at each O, or a hydride beside each metal atom, relaxed, undid that and relaxed again, and kept any form that was over 0.04 eV lower with no O–O or metal–metal bond. A wider search can still find lower ones. A sputtered or ALD film isn't made so, and its structure may differ.", "known_errors": "At three sites in r²SCAN with a whole hole, a 3×3×3 mesh in place of the four k-points changed the cross-section by 1% on average, and moved the edge and peaks by at most 0.1 eV, though a faint peak can come or go. No larger cell was tried, and no second code has repeated a spectrum.", "lab_check": "Six measured peaks of crystalline β-Ga₂O₃, In₂O₃ and Mg(OH)₂ were compared with our nearest ones. On the scale that we had fixed beforehand, from the highest peaks of ZnO and MgO, r²SCAN's with a whole hole were 1.0 eV off on average, or 30% of the peaks' spacing, which misses our bar of 15%. That matched different peaks of MgO, so after seeing the spectra we set the scale here on ZnO alone. On it the miss is 0.5 eV (15%) with a whole hole in either functional, which is no fresh test. Half a hole does as well on the oxides, but gives no separate first peak in the hydroxide. The heights weren't checked, and we found no measured spectrum of a film like these or of a defect.", "series": "O K edges: added H atoms in amorphous In–Ga–Zn oxide (In:Ga:Zn = 4:2:3)", "cell": {"name": "cell 1, site 121", "atoms_with_no_defect": "In32 Ga16 Zn24 O96", "side_Å": 12.83, "film's_density_g/cm³": 6.04}, "charge": "+1", "hydrogen_is": "a hydroxyl", "atoms_within_4_Å_of_the_defect_or_described_below,_by_their_numbers_in_this_cell,_xyz_in_Å": "H 168: 0.00 0.00 0.00; O 158: -0.89 0.20 0.39; O 124: 1.44 -0.14 -0.85; Zn 66: -1.55 1.13 -1.28; Zn 49: -0.33 1.47 1.90; In 15: 1.98 -1.72 0.76; In 20: -1.80 -1.54 1.58; O 97: 0.30 -2.15 1.86; Ga 37: 1.09 -1.18 -2.41; O 116: -0.13 2.35 -1.72; Ga 44: 2.92 0.91 -0.41; O 166: 1.36 -2.77 -0.91; O 164: 0.74 2.95 1.17; O 76: 0.81 0.59 3.14; O 136: 3.08 0.08 1.30; O 121: -0.53 -2.19 -2.49; O 161: -2.19 -2.67 -0.19; Ga 45: 0.27 3.68 -0.51; O 135: -2.20 0.42 -3.04; O 98: -3.13 2.10 -0.60; In 12: -0.52 -3.74 -0.81; O 96: -3.56 -0.32 1.50; O 100: 0.77 0.03 -3.86; O 95: -2.04 1.83 2.84", "about_this_form": ["This form is a minimum in r²SCAN, but not in HSE06. Relaxing it in HSE06 in our DFT code led to another structure, with a move of 0.6 Å. All values here, HSE06's included, are at r²SCAN's structure.", "The film doesn't go back once this defect is undone, so its changes include a lasting rearrangement."], "O": "atom 158", "is": "a hydroxyl's O", "neighbours_(and_how_many_O_each_metal_has)": "Zn at 2.02 Å (4 O), Zn at 2.05 Å (4 O), In at 2.30 Å (6 O); H at 0.993 Å", "from_the_defect_Å": 0.99, "in_the_perfect_film": "Zn at 1.93 Å (4 O), Zn at 2.01 Å (4 O), In at 2.17 Å (6 O), In at 2.24 Å (6 O)", "moved_from_there_Å": 0.22, "initial-state_shift_in_r²SCAN_eV": 0.85, "of_which_the_change_from_the_perfect_film_eV": 0.82, "absorption_in_the_perfect_film": {"cross-section_in_Mb_at_every_0.5_eV_from_528_eV": {"r²SCAN, whole hole": "0.00 0.00 0.00 0.00 0.00 0.01 0.03 0.10 0.26 0.51 0.74 0.87 0.93 0.93 0.86 0.84 0.95 1.01 0.93 0.80 0.64 0.55 0.55 0.54 0.51 0.52 0.53 0.50 0.45 0.40 0.38 0.34 0.29 0.28 0.29 0.29 0.29 0.30 0.32 0.35 0.38", "r²SCAN, half a hole": "0.00 0.00 0.00 0.00 0.01 0.03 0.08 0.17 0.31 0.48 0.64 0.78 0.89 0.92 0.87 0.92 1.08 1.21 1.22 1.03 0.81 0.74 0.73 0.68 0.67 0.69 0.69 0.63 0.56 0.52 0.47 0.41 0.36 0.35 0.35 0.34 0.33 0.34 0.36 0.39 0.41", "LAK, whole hole": "0.00 0.00 0.00 0.00 0.00 0.01 0.04 0.12 0.29 0.54 0.74 0.85 0.92 0.91 0.81 0.81 0.94 0.99 0.90 0.76 0.61 0.53 0.52 0.52 0.49 0.50 0.51 0.49 0.43 0.38 0.36 0.33 0.29 0.27 0.28 0.28 0.28 0.30 0.32 0.35 0.37"}, "peaks_in_eV_(and_Mb)": {"r²SCAN, whole hole": "534.3 (0.94), 536.4 (1.01)", "r²SCAN, half a hole": "534.3 (0.92), 536.8 (1.24)", "LAK, whole hole": "534.2 (0.93), 536.4 (1.00)"}, "edge_eV": {"r²SCAN, whole hole": 531.97, "r²SCAN, half a hole": 531.8, "LAK, whole hole": 531.9}, "mean_energy_eV": {"r²SCAN, whole hole": 538.33, "r²SCAN, half a hole": 538.57, "LAK, whole hole": 538.29}}, "absorption_with_the_defect": {"cross-section_in_Mb_at_every_0.5_eV_from_528_eV": {"r²SCAN, whole hole": "0.00 0.00 0.00 0.00 0.00 0.00 0.00 0.00 0.01 0.03 0.09 0.21 0.40 0.59 0.75 0.87 0.99 1.07 1.06 1.05 1.09 1.15 1.18 1.15 1.04 0.85 0.74 0.65 0.53 0.47 0.44 0.41 0.36 0.34 0.35 0.35 0.32 0.27 0.25 0.26 0.30", "r²SCAN, half a hole": "0.00 0.00 0.00 0.00 0.00 0.00 0.00 0.01 0.03 0.07 0.13 0.23 0.33 0.45 0.55 0.67 0.85 0.98 0.98 0.94 0.96 1.05 1.06 1.00 1.00 1.10 1.27 1.23 1.02 0.87 0.72 0.57 0.49 0.50 0.50 0.46 0.39 0.33 0.32 0.33 0.35", "LAK, whole hole": "0.00 0.00 0.00 0.00 0.00 0.00 0.00 0.00 0.01 0.03 0.08 0.20 0.39 0.59 0.75 0.89 1.00 1.05 1.05 1.06 1.10 1.14 1.16 1.12 1.01 0.81 0.69 0.62 0.53 0.46 0.44 0.42 0.36 0.32 0.34 0.35 0.32 0.28 0.25 0.26 0.29"}, "peaks_in_eV_(and_Mb)": {"r²SCAN, whole hole": "539.0 (1.18)", "r²SCAN, half a hole": "536.7 (0.99), 538.8 (1.07), 541.2 (1.29)", "LAK, whole hole": "538.9 (1.16)"}, "edge_eV": {"r²SCAN, whole hole": 533.61, "r²SCAN, half a hole": 533.61, "LAK, whole hole": 533.65}, "mean_energy_eV": {"r²SCAN, whole hole": 539.37, "r²SCAN, half a hole": 540.07, "LAK, whole hole": 539.36}}, "change_from_the_perfect_film_eV": {"edge": {"r²SCAN, whole hole": 1.64, "r²SCAN, half a hole": 1.81, "LAK, whole hole": 1.75}, "mean energy": {"r²SCAN, whole hole": 1.04, "r²SCAN, half a hole": 1.5, "LAK, whole hole": 1.07}}, "run_times": ["r²SCAN ground state, with core levels and field gradients, in VASP, 2 runs (168 to 169 atoms): 425 to 974 s each on 16 vCPUs (Intel Xeon).", "r²SCAN single point with a core hole, and its absorption at that density, in VASP, 2 runs (168 to 169 atoms): 1,649 to 2,354 s each on 16 vCPUs (AMD EPYC).", "r²SCAN single point with half a core hole, and its absorption at that density, in VASP, 2 runs (168 to 169 atoms): 1,696 to 2,189 s each on 16 vCPUs (AMD EPYC, Intel Xeon).", "LAK single point with a core hole, and its absorption at that density, in VASP, 2 runs (168 to 169 atoms): 2,157 to 2,261 s each on 16 vCPUs (AMD EPYC).", "LAK ground state, with core levels and field gradients, in VASP, 2 runs (168 to 169 atoms): 596 to 757 s each on 16 vCPUs (Intel Xeon)."]}